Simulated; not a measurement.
{"formula": "Na2PbI4", "space_group": "Cmmm", "property": "self-trapping of a carrier as a small polaron", "of": {"carrier": "hole"}, "method": {"name": "r²SCAN+rVV10 supercell at one k-point, searched from several distortions in PBEsol, with the carrier's self-interaction avoided by taking its energy from an orbital of the distorted, neutral cell and its forces from a run with a twentieth of it, and corrected for the cell's size", "program": "VASP 6.6.1, with our DFT code for the permittivities, and pydefect 0.10.1 for the correction", "known_error": "In 34 cases in oxides and halides, of which only three were free holes, it agreed with measurement on whether a carrier traps itself."}, "notes": ["The supercell has 56 atoms, and its images lie 12.8 Å apart. In that cell, at one mean-value k-point, away from Γ, VASP relaxed six starting distortions with PBEsol, and then with r²SCAN+rVV10 the two lowest that stayed localised. In r²SCAN+rVV10, at that k-point, the undistorted cell's highest filled orbital is 81% on I and 19% on Pb, counting only what lies within spheres about the atoms. The hole's level is the energy of the highest filled orbital of the distorted, neutral cell.", "The remaining notes are on the crystal's structure and ground state.", "Without spin–orbit coupling, the gap in r²SCAN+rVV10 of a halide of Tl or Pb is typically about 10% too narrow.", "With spin–orbit coupling a gap in r²SCAN+rVV10 is usually too narrow, so it needn't be nearer the real one than the gap without."], "caution": "Some of these results are doubtful; see the notes after them.", "structure": {"cell": {"a": 8.981, "b": 12.824, "c": 4.543}, "sites": [["Na", "4e", 0.25, 0.25, 0], ["Pb", "2c", 0.5, 0, 0.5], ["I", "4g", 0.2434, 0, 0], ["I", "4j", 0, 0.2481, 0.5]], "relaxed_in": "r²SCAN+rVV10", "starting_structure": "a calculated one from the Alexandria database"}, "values": {"trapping_energy_eV": null}, "ground_state": {"method": "r²SCAN+rVV10", "program": "our DFT code", "energy_above_hull_meV_per_atom": 2, "magnetic_order": "none"}, "notes_on_the_results": {"notes": ["The numbers below aren't settled, and the hole may not be trapped at all, since it is spread over many atoms, and bound only by the correction for the cell's size.", "The hole traps itself, and gains 0.19 eV over a free one at the valence-band top. Its level lies 0.51 eV above that edge, and the distortion costs 0.32 eV of that.", "18% of its orbital is on one Pb, with 61% in all on six I nearby. The Pb's 6 bonds to I, of 3.23 Å, shorten by 0.07 Å.", "These energies already include pydefect's correction for the cell's small size, mostly for the ions' polarisation beyond it. It lowers the hole's energy by 0.19 eV and deepens its level by 0.38 eV, but those parts depend on the supercell, and only the totals belong to the crystal. The correction uses a high-frequency permittivity of 3.9 to 4.5 by axis, and a static permittivity of 6.7 to 13.7 by axis.", "Other starting structures left the hole on a pair of I that were 4.37 Å apart, 0.18 eV higher, or on a pair of I that were 4.53 Å apart, 0.24 eV higher in PBEsol. Spin–orbit coupling is left out, which on I could change the trapping energy by a tenth of an eV or more.", "Hopping barrier: about 0.03 eV. At the hop's midpoint the hole is on the verge of spreading out in this small cell, so the atoms couldn't be relaxed fully there. The hop that was calculated, between equivalent sites, moves the hole 4.54 Å. Tunnelling is left out. In our tests on holes in halides this method's barriers were on average 0.1 eV below measured ones, and at worst 0.3 below, and their order was no guide to the measured order."]}, "run_times": {"this_property": ["Our DFT code, r²SCAN single point, 2 runs (7 atoms): 7 s (32 k-points) and 9 s (144 k-points) on 4 vCPUs (Intel Xeon).", "Our DFT code, r²SCAN single point with band energies, 2 runs (7 atoms, 32 k-points): 7 s (bands at 25 k-points) and 9 s (bands at 64 k-points) on 4 vCPUs (AMD EPYC).", "Our DFT code, r²SCAN DFPT Γ-point phonons, permittivity and Born charges with their ground state (7 atoms, 32 k-points, 150-point k-mesh for the density and further k-points of its own for the field's response): 26 s on 16 vCPUs (Intel Xeon).", "pydefect, finite-size charge corrections, 16 runs: 2 to 6 s each on 4 vCPUs (AMD EPYC), summing to 52 s."]}}